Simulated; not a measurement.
{"formula": "Hf4CuInN2", "space_group": "P-6m2", "property": "optical response and colour of a metal", "method": {"name": "r²SCAN", "program": "dft", "known_error": "In our tests on 21 metals, its reflectance near 633 nm missed the measured one by 4 percentage points in the median, but by 19 to 28 in copper, TiN and AuAl₂, and in an earlier test by 38 in VN."}, "notes": ["The spectrum is that of independent particles, without local fields or spin–orbit coupling. The free electrons' damping isn't calculated, but taken as 0.1 eV. The transitions between bands are smeared by 0.1 eV, and their lifetimes, which would smooth peaks and dips, are left out.", "A reflectance is a flat surface's at normal incidence, and the colour is that of its mirror reflection in daylight. They and ε are means over polarisations. The film is free-standing and has that mean ε, and the sunlight is AM1.5G. The sphere is far smaller than the wavelength, and a value for a range is a mean over photon energy.", "The lowest plasmon is taken as the first energy at which ε₁ rises through zero with an ε₂ under 2, or under 5 if that zero is sharp. The strongest peak of energy loss can lie far higher. Over 8 eV ε₁ often grazes zero, so the plasmon can be many eV wide, and another zero could have counted. Its energy hasn't been tested against measurement."], "structure": {"cell": {"a": 3.223, "c": 14.071}, "sites": [["Hf", "2g", 0, 0, 0.3258], ["Hf", "2h", "1/3", "2/3", 0.147], ["Cu", "1a", 0, 0, 0], ["In", "1d", "1/3", "2/3", 0.5], ["N", "2i", "2/3", "1/3", 0.2361]], "relaxed_in": "r²SCAN", "starting_structure": "a calculated one from the Open Quantum Materials Database"}, "values": {"unscreened_plasma_energy_of_free_electrons_eV": 3.45, "least_unscreened_plasma_energy_over_polarisations_eV": 2.17, "polarisation_of_plasmon_and_onset": "across c", "lowest_plasmon_eV": 15.06, "interband_onset_eV": null, "reflectance_percent": {"450 nm": 50, "550 nm": 47, "633 nm": 54, "650 nm": 55}, "permittivity_at_633_nm": {"ε1": -2.0, "ε2": 18}, "interband_ε2": {"0.5 eV": 39, "0.75 eV": 25, "1 eV": 29, "1.25 eV": 39, "1.5 eV": 34, "2 eV": 17, "3 eV": 14, "5 eV": 6.7}, "plasmonic_quality_−ε1/ε2_at_633_nm": 0.12, "colour_CIELAB": {"L*": 75, "a*": 5, "b*": 0, "C*": 5}, "sunlight_absorbed_by_an_opaque_piece_percent": 44, "daylight_through_a_10_nm_film_percent": 29, "width_of_hyperbolic_range_eV": 0.0, "absorption_of_a_small_sphere_in_water_um2_per_um3": {"400 to 700 nm": 16, "700 to 1350 nm": 4.1}, "mean_interband_ε2_from_800_to_2500_nm": 32}, "ground_state": {"method": "r²SCAN", "program": "dft", "energy_above_hull_meV_per_atom": 89, "magnetic_order": "none"}, "notes_on_the_results": {"notes": ["The free electrons' plasma energy is 3.45 eV (3.9 across c and 2.2 along c). The plasmon is given for light polarised across c, where the crystal conducts best. That polarisation's ε₁ first rises through zero at 0.73 eV, but with an ε₂ of 28 that is too damped to count as a plasmon. The lowest zero that is sharp, or has little loss, is the plasmon at 15.06 eV.", "Up to 8 eV, the mean ε₂ of the transitions between bands has local peaks of 40 at 0.5 eV and 40 at 1.3 eV. For light polarised across c, the ε₂ of the transitions between bands is already over 1 at 0.3 eV, the lowest energy that is looked at, so no onset is given. A clear window, in which it stays under 1 just above the plasmon, is looked for only where the plasmon lies under 5 eV.", "At 633 nm, depending on the polarisation, it reflects 56% across c and 49% along c, a contrast of 7 points.", "The absorption of a small sphere of it in water has no strong, clear peak between 0.5 and 5 eV, but rises to 53 μm² per μm³ by 5 eV. The sphere's plasmon needs ε₁ near −3.5 and a small ε₂.", "From 3.11 eV to 3.68 eV, ε₁ is negative for one polarisation and positive for another, and that is the widest of several such stretches. But to count as hyperbolic it has to be larger in size than ε₂ in both, and no such range is 0.05 eV wide. Within that stretch it comes nearest at 3.32 eV, where ε is −2.1 + 11i across c and 1.2 + 13i along c."]}, "run_times": {"this_property": ["r²SCAN single point with independent-particle optics (8 atoms, 588 k-points, 133 bands, k·p interpolation between the k-points): 2.0 min on 4 vCPUs (Intel Xeon)."]}}